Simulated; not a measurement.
{"material": "Y3Pd2Si3", "space_group": "Cmcm (63)", "method": "Plane-wave PAW DFT in our DFT code, on a perfect, fully ordered crystal, which may really be disordered, or stable only at another pressure or temperature. The main method, r²SCAN, relaxed it at 0 K within its space group, and searched its primitive cell for a lower electronic or magnetic state. Its Fermi surface is in r²SCAN, PBEsol, LAK (the meta-GGA of Lebeda, Aschebrock and Kümmel), HSE06 and r²SCAN with spin–orbit coupling, all from that structure and any moments, with no further search. Spin–orbit coupling is left out unless it's named. The interpolated bands were cut into sheets at a row of energies, for a thermal mean at 295 K, and Chambers's formula was summed over the electrons' semiclassical orbits on them, without magnetic breakdown. Except in any section on phonons, the scattering isn't calculated. Every state is assumed to have either the same mean free path λ or the same relaxation time, whose size then cancels from the weak-field Hall coefficient. In r²SCAN with spin–orbit coupling the sheets are the program's coarser ones, since the run with the usual ones failed. The Hall tensors for assumed scattering in r²SCAN with spin–orbit coupling, at 295 K, and any bands' parts of them, come instead from further runs, in which our own code summed the weak-field limit of Chambers's formula over the sheets' triangles, with no orbits. Those sheets were cut at the usual accuracy, though in r²SCAN with spin–orbit coupling without the program's optional refinement.", "definitions": "The Hall tensor R is that of E = (R B) × J, and is negative for electrons. Its mean is a third of its trace. The Hall density is 1/|eR|, from that mean, and counts the carriers only for a single round pocket. ρλ is the resistivity times an equal path, and its mean is that of the mean conductivity. The Hall mobility is the size of the mean R over the mean resistivity, so in an anisotropic metal it mixes directions. It's left out where the anisotropy is extreme, or puts it above the mobility for every choice of axes. The ballistic conductance is per area of the named plane. x lies along a, y in the plane of a and b, and z at right angles to both.", "tests": "Our tests, as shares of a Hall tensor's largest component (or of 0.5e-10 m³/C, if that is more), for assumed scattering: in the main method, finer meshes and sheets moved about 4,000 metals' tensors at 0 K by a median 0.3%, about one in 100 by over 10%, and the worst by 56%. Our own sum over the triangles stands in for the orbits where the usual sheets failed, where ρλ differs over tenfold between directions, or where the tensors at 0 and 295 K lie very far apart. In PBEsol, VASP with BoltzTraP2 repeated 131 cells of up to 8 atoms within a median 2.5% for equal paths and 5% for equal times, though a tenth were over about 20% off, and the worst 73%. The finer settings moved the mean transverse magnetoresistance at 100 T nm by a median 0.3% of itself and up to 20%, where it's over 0.001%. HSE06's k-mesh is twice as coarse as the others', and neither it nor the phonons' meshes were tested.", "lab_check": "Our Hall coefficients missed their lab check, which was fixed beforehand for equal paths. In 15 nonmagnetic compounds at room temperature, two of them silicides and none an aluminide, the main method's differed from the measured ones by a median 59%, with one sign wrong, and 5 of 14 elements' signs were wrong too. For equal times the compounds' differed by 57%, with no sign wrong. With the phonons' own scattering they differed by 39%, with no sign wrong, in the 14 that gave a value. Most of the measurements are of films or were read off figures, and three doubtful ones were left out. Other studies of three of our worst misses, which we looked for only afterwards, differ from those used by up to tenfold and lie nearer to ours, so these figures may overstate our errors up to twofold.", "doubts": ["Some of these results are doubtful; see the notes after them."], "with_the_phonons'_scattering": "Its phonons weren't calculated, so its stability is unchecked too.", "Hall_coefficient_at_295_K_for_assumed_scattering_1e-10_m3_C": {"r²SCAN": {"equal_mean_free_paths": {"field along a": -3.67, "field along b": 7.52, "field along c": 8.62, "mean": 4.16}, "equal_relaxation_times": {"field along a": -8.39, "field along b": 7.36, "field along c": 10.2, "mean": 3.04}}, "PBEsol": {"equal_mean_free_paths": {"field along a": -3.61, "field along b": 3.96, "field along c": 9.66, "mean": 3.34}, "equal_relaxation_times": {"field along a": -5.87, "field along b": 6.25, "field along c": 10.5, "mean": 3.64}}, "LAK": {"equal_mean_free_paths": {"field along a": -3.11, "field along b": 8.18, "field along c": 8.46, "mean": 4.51}, "equal_relaxation_times": {"field along a": -8.21, "field along b": 7.51, "field along c": 10.2, "mean": 3.18}}, "HSE06": {"equal_mean_free_paths": {"field along a": -3.26, "field along b": 12.1, "field along c": 8.23, "mean": 5.7}, "equal_relaxation_times": {"field along a": -8.67, "field along b": 8.55, "field along c": 10.3, "mean": 3.38}}, "r²SCAN with spin–orbit coupling": {"equal_mean_free_paths": {"field along a": -3.93, "field along b": 7.01, "field along c": 8.61, "mean": 3.9}, "equal_relaxation_times": {"field along a": -8.35, "field along b": 7.31, "field along c": 10.2, "mean": 3.05}}}, "its_mean_for_equal_paths": {"sign": "All 5 methods with a value have it positive, though they share that assumption.", "range_across_methods_1e-10_m3_C": 2.36, "as_percent_of_their_mean_size": 55.0}, "from_that_mean": {"r²SCAN": {"sign": "as of holes", "Hall_density_1e22_per_cm3": 1.5, "Hall_density_per_atom": 0.295, "Hall_mobility_for_each_nm_of_path_cm2_V_s": 1.28}, "PBEsol": {"sign": "as of holes", "Hall_density_1e22_per_cm3": 1.87, "Hall_density_per_atom": 0.367, "Hall_mobility_for_each_nm_of_path_cm2_V_s": 1.05}, "LAK": {"sign": "as of holes", "Hall_density_1e22_per_cm3": 1.38, "Hall_density_per_atom": 0.272, "Hall_mobility_for_each_nm_of_path_cm2_V_s": 1.38}, "HSE06": {"sign": "as of holes", "Hall_density_1e22_per_cm3": 1.09, "Hall_density_per_atom": 0.215, "Hall_mobility_for_each_nm_of_path_cm2_V_s": 1.71}, "r²SCAN with spin–orbit coupling": {"sign": "as of holes", "Hall_density_1e22_per_cm3": 1.6, "Hall_density_per_atom": 0.314, "Hall_mobility_for_each_nm_of_path_cm2_V_s": 1.19}}, "by_band_in_r²SCAN_for_equal_paths": {"about": "The bands near the Fermi level, upwards in energy, but for those with next to no part. Two that a screw axis sticks together on a face of the zone count as one.", "bands": [{"percent_of_the_conductivity": 34.9, "part_of_the_mean_Hall_coefficient_1e-10_m3_C": 1.8}, {"percent_of_the_conductivity": 65.1, "part_of_the_mean_Hall_coefficient_1e-10_m3_C": 2.51}, {"percent_of_the_conductivity": 0.1, "part_of_the_mean_Hall_coefficient_1e-10_m3_C": -0.152}]}, "magnetoresistance": {"about": "The rise of the resistivity in a field, in % and to no finer than 0.001, for equal paths. It depends only on the field times the path. A mean is over fields and currents along x, y and z. These values have no lab check.", "transverse_mean": {"r²SCAN": {"100 T nm": 1.5, "1000 T nm": 34.0}, "PBEsol": {"100 T nm": 1.6, "1000 T nm": 37.0}, "LAK": {"100 T nm": 1.5, "1000 T nm": 34.0}, "HSE06": {"100 T nm": 1.3, "1000 T nm": 31.0}, "r²SCAN with spin–orbit coupling": {"100 T nm": 2.6, "1000 T nm": 88.0}}, "longitudinal_mean": {"r²SCAN": {"100 T nm": 0.61, "1000 T nm": 11.0}, "PBEsol": {"100 T nm": 0.6, "1000 T nm": 12.0}, "LAK": {"100 T nm": 0.62, "1000 T nm": 11.0}, "HSE06": {"100 T nm": 0.57, "1000 T nm": 9.7}, "r²SCAN with spin–orbit coupling": {"100 T nm": 0.6, "1000 T nm": 12.0}}, "in_r²SCAN_at_100_T_nm": {"field along x": {"current along x": 0.32, "current along y": 0.26, "current along z": 3.3}, "field along y": {"current along x": 0.74, "current along y": 0.17, "current along z": 2.8}, "field along z": {"current along x": 1.3, "current along y": 0.5, "current along z": 1.3}}}, "Fermi_surface": {"r²SCAN": {"rho_lambda_1e-16_ohm_m2": {"along a": 25.1, "along b": 25.2, "along c": 79.5, "mean": 32.6}, "mean_speed_1e5_m_s": 4.43, "ballistic_conductance_1e15_S_m2": {"(001)": 0.132, "(100)": 0.271, "(010)": 0.273, "(110)": 0.268, "(101)": 0.263, "(011)": 0.23, "(111)": 0.261}}, "PBEsol": {"rho_lambda_1e-16_ohm_m2": {"along a": 24.9, "along b": 25.3, "along c": 69.8, "mean": 31.9}, "mean_speed_1e5_m_s": 4.04, "ballistic_conductance_1e15_S_m2": {"(001)": 0.142, "(100)": 0.274, "(010)": 0.272, "(110)": 0.272, "(101)": 0.266, "(011)": 0.235, "(111)": 0.266}}, "LAK": {"rho_lambda_1e-16_ohm_m2": {"along a": 25.2, "along b": 25.1, "along c": 82.5, "mean": 32.7}, "mean_speed_1e5_m_s": 4.51, "ballistic_conductance_1e15_S_m2": {"(001)": 0.13, "(100)": 0.271, "(010)": 0.275, "(110)": 0.266, "(101)": 0.263, "(011)": 0.229, "(111)": 0.26}}, "HSE06": {"rho_lambda_1e-16_ohm_m2": {"along a": 25.7, "along b": 24.9, "along c": 90.6, "mean": 33.3}, "mean_speed_1e5_m_s": 5.3, "ballistic_conductance_1e15_S_m2": {"(001)": 0.123, "(100)": 0.267, "(010)": 0.275, "(110)": 0.262, "(101)": 0.258, "(011)": 0.227, "(111)": 0.255}}, "r²SCAN with spin–orbit coupling": {"rho_lambda_1e-16_ohm_m2": {"along a": 25.0, "along b": 25.0, "along c": 86.6, "mean": 32.8}, "mean_speed_1e5_m_s": 4.37, "ballistic_conductance_1e15_S_m2": {"(001)": 0.123, "(100)": 0.271, "(010)": 0.273, "(110)": 0.268, "(101)": 0.263, "(011)": 0.229, "(111)": 0.261}}}, "at_0_K": {"Hall_coefficient_1e-10_m3_C": {"r²SCAN": {"equal_mean_free_paths": {"field along a": -4.46, "field along b": 10.5, "field along c": 8.68, "mean": 4.92}, "equal_relaxation_times": {"field along a": -8.65, "field along b": 8.24, "field along c": 10.2, "mean": 3.27}}}, "largest_change_of_a_component_with_finer_meshes_and_sheets_in_r²SCAN": {"equal_mean_free_paths": {"1e-10_m3_C": 0.034, "percent_of_the_largest_component": 0.3}, "equal_relaxation_times": {"1e-10_m3_C": 0.037, "percent_of_the_largest_component": 0.4}}}, "copper_calculated_likewise": {"Hall_coefficient_at_295_K_1e-10_m3_C": {"with_the_phonons'_scattering": {"r²SCAN": -0.399, "PBEsol": -0.389, "RPBE": -0.477}, "equal_mean_free_paths": {"r²SCAN": -0.357, "PBEsol": -0.358, "LAK": -0.35, "HSE06": -0.375}, "equal_relaxation_times": {"r²SCAN": -0.452, "PBEsol": -0.453, "LAK": -0.444, "HSE06": -0.472}}, "transverse_magnetoresistance_at_100_T_nm_percent": {"r²SCAN": 0.027, "PBEsol": 0.027, "LAK": 0.027, "HSE06": 0.028}}, "structure_in_r²SCAN": {"conventional_cell": {"lengths_A": [4.2551, 10.408, 14.1838], "angles_deg": [90.0, 90.0, 90.0]}, "primitive_vectors_A": [[2.1276, -5.204, 0.0], [2.1276, 5.204, 0.0], [0.0, 0.0, 14.1838]], "fractional_sites": [["Y", 0.8684, 0.1316, 0.25], ["Y", 0.1316, 0.8684, 0.75], ["Y", 0.5912, 0.4088, 0.1097], ["Y", 0.4088, 0.5912, 0.6097], ["Y", 0.5912, 0.4088, 0.3903], ["Y", 0.4088, 0.5912, 0.8903], ["Pd", 0.7005, 0.2995, 0.5964], ["Pd", 0.2995, 0.7005, 0.0964], ["Pd", 0.7005, 0.2995, 0.9036], ["Pd", 0.2995, 0.7005, 0.4036], ["Si", 0.1644, 0.8356, 0.25], ["Si", 0.8356, 0.1644, 0.75], ["Si", 0.8947, 0.1053, 0.0391], ["Si", 0.1053, 0.8947, 0.5391], ["Si", 0.8947, 0.1053, 0.4609], ["Si", 0.1053, 0.8947, 0.9609]]}, "notes_on_the_results": {"doubts": ["In HSE06 the program warned of a possible lower state, with a gap or unpaired spins, though true metals can get that warning too. None was searched for.", "In r²SCAN its ρλ differs 3.2-fold between directions, so a polycrystal's Hall coefficient can lie far from this mean."]}, "run_times": ["r²SCAN relaxation of the crystal, with a search for lower electronic states, in our DFT code (16 atoms): 262 s on 32 vCPUs (AMD EPYC).", "r²SCAN Fermi sheets at 295 K, with their orbits in a magnetic field, in our DFT code (16 atoms): 141 s on 16 vCPUs (Intel Xeon).", "r²SCAN Fermi sheets at 0 K, with their orbits in a magnetic field, in our DFT code, 2 runs (16 atoms): 83 to 94 s each on 16 vCPUs (AMD EPYC, Intel Xeon).", "PBEsol Fermi sheets at 295 K, with their orbits in a magnetic field, in our DFT code (16 atoms): 335 s on 16 vCPUs (Intel Xeon).", "LAK Fermi sheets at 295 K, with their orbits in a magnetic field, in our DFT code (16 atoms): 295 s on 16 vCPUs (Intel Xeon).", "HSE06 Fermi sheets at 295 K, with their orbits in a magnetic field, in our DFT code (16 atoms): 269 s on 16 vCPUs (AMD EPYC).", "r²SCAN with spin–orbit coupling Fermi sheets at 295 K, with their orbits in a magnetic field, in our DFT code, in which at least one calculation stopped for want of memory: 272 s on 16 vCPUs (AMD EPYC).", "r²SCAN with spin–orbit coupling Fermi sheets at 295 K, with their orbits in a magnetic field, in our DFT code (16 atoms): 117 s on 16 vCPUs (AMD EPYC).", "r²SCAN with spin–orbit coupling Fermi sheets at 295 K, for the sum over their triangles, in our DFT code (16 atoms): 178 s on 16 vCPUs (AMD EPYC)."]}